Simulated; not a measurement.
{"material": "amorphous Hf₆₅Y₂₇Sc₈ oxide", "family": "amorphous high-κ oxides", "design": {"base": "Hf", "second": "Sc", "second_percent": 8, "third": "Y", "third_percent": 27, "fourth": null, "fourth_percent": 0, "nitrogen": 0}, "nominal_atomic_percent": {"Hf": 23.01, "O": 64.6, "Sc": 2.83, "Y": 9.56}, "method": "The learned potential PET-MAD-S 1.6 cooled 6 melts of about 98 atoms (starting temperature 4400 to 4500 K) at 97 to 300 K/ps, with its pressure corrected to DFT's, to 45% of their starting temperature, and then to 300 K in a few ps. r²SCAN+rVV10 then relaxed each glass's atoms and volume at 0 K. Springs kept the hot anions from pairing. So fast a quench leaves more disorder than a real glass has, and the composition may really crystallise or unmix. VASP then calculated the cells in r²SCAN+rVV10 at one k-point, without spin. A cell counts as relaxed if no force is over 0.15 eV/Å. A learned potential proposes how the ions follow a strain or a field, and directions in which it slides are pinned. That can leave one cell's modulus a fifth too high. The moduli are Voigt's averages, an upper bound. Neighbours are counted within 1.32 times the cation's usual distance to its three nearest anions, and their means are over the cations. The mean bond length averages each kind of bond's median. The formation energy is from the elements' crystals and molecules, whose runs had their own cutoff and k-meshes, with no correction. The electrons' responses are plain r²SCAN's. The spectrum is of independent electrons on a finer mesh, with the empty bands raised by HSE06's shift. Tauc's line is fitted where α is 30,000 to 200,000 per cm, and no gap is given where it ends well below the cells' lowest transitions. The index is at 633 nm, from ε∞ in a finite field, with that spectrum's dispersion.", "check_against_measurements": {"summary": "Against measurements on dense films and bulk glasses of oxides and oxynitrides, this method's mean error, and its root-mean-square error in a change, were: density 1% low and 5% (45 cases); Young's modulus 18% low and 21% (29 cases); index 1% high and 3% (34 cases); dielectric constant κ 3% low and 37% (76 cases); Tauc gap 13% low and 23% (31 cases, and 1 with no value). Over amorphous materials of all sorts, they were 1% high and 2% for 50 bond lengths, and 1% high and 13% for 53 coordination numbers. No formation energy or thermal conductivity was compared.", "properties": {"density": {"bar": "met", "least_change_taken_as_resolved": "12%"}, "Young's modulus": {"bar": "missed, with an error in a change of 21% (23% among films), against a bar of 11% and 64% for predicting no change", "least_change_taken_as_resolved": "26%"}, "refractive index": {"bar": "missed, with an error in a change of 4.1% among films, against a bar of 3.5% and 19% for predicting no change", "least_change_taken_as_resolved": "7%"}, "dielectric constant κ": {"bar": "missed, with an error in a change of 37% (45% among films), against a bar of 15% and 90% for predicting no change", "least_change_taken_as_resolved": "57%"}, "Tauc gap": {"bar": "missed, with an error in a change of 23%, against a bar of 9% and 39% for predicting no change", "least_change_taken_as_resolved": "26%"}, "mean bond length": {"bar": "missed, with an error in a change of 2.7% among films, against a bar of 2% and 22% for predicting no change", "least_change_taken_as_resolved": "4%"}, "mean coordination number": {"bar": "missed, with an error in a change of 13% (15% among films), against a bar of 10% and 69% for predicting no change", "least_change_taken_as_resolved": "17%"}}}, "density_g_per_cm3": {"mean": 8.075, "standard_error": 0.102, "cells": 6}, "youngs_modulus_gpa": {"mean": 138.561, "standard_error": 5.325, "cells": 6}, "refractive_index": {"mean": 2.078, "standard_error": 0.015, "cells": 4}, "static_dielectric_constant": {"mean": 21.122, "standard_error": 1.229, "cells": 4}, "tauc_gap_ev": {"mean": 5.527, "standard_error": 0.05, "cells": 4}, "mean_coordination": {"mean": 6.471, "standard_error": 0.088, "cells": 6}, "mean_bond_length_angstrom": {"mean": 2.166, "standard_error": 0.003, "cells": 6}, "formation_energy_ev_per_atom": {"mean": -3.789, "standard_error": 0.01, "cells": 6}, "reuss_lower_bound_on_youngs_modulus_gpa": 120.766, "neighbours": {"Hf": {"O": {"number": 6.331, "median_distance_angstrom": 2.101}}, "O": {"Hf": {"number": 2.266, "median_distance_angstrom": 2.101}, "Sc": {"number": 0.247, "median_distance_angstrom": 2.098}, "Y": {"number": 1.029, "median_distance_angstrom": 2.324}}, "Sc": {"O": {"number": 5.875, "median_distance_angstrom": 2.098}}, "Y": {"O": {"number": 6.982, "median_distance_angstrom": 2.324}}}, "spectrum": {"note": "Near and below the gap it includes the defect states that so fast a quench leaves.", "photon_energy_ev": [4.5, 5.0, 5.5, 6.0, 6.5, 7.0, 7.5, 8.0, 8.5], "epsilon_2": [0.0, 0.0, 0.021, 0.328, 1.232, 2.636, 4.134, 5.138, 5.545]}, "notes_on_the_results": {"remarks": ["1 of the 6 melts showed Bragg peaks at first, and ended amorphous only when cooled again, faster.", "HSE06's highest filled and lowest empty levels at Γ, which may be a defect's, lie 5.16, 5.63, 5.54, 5.50 eV apart in the cells. It puts the six levels on each side of the gap 1.12 eV further apart, on average, than r²SCAN does.", "Tauc's line is fitted to the cells' mean r²SCAN spectrum of independent electrons, raised by that much, where α is 30,000 to 200,000 cm⁻¹. α first reaches 10,000 cm⁻¹ at 5.75 eV and 100,000 cm⁻¹ at 6.35 eV.", "The cells' own indices are 2.036, 2.105, 2.091, 2.081, and those cells' mean density is 8.130 g/cm³."]}, "run_times": ["melt and quench on the learned potential PET-MAD-S 1.6 (with VASP's single points, to correct its pressure), 6 runs (96 to 99 atoms): 6,951 to 12,329 s each on 4 vCPUs (AMD EPYC).", "r²SCAN+rVV10 relaxation in VASP, 6 runs (96 to 99 atoms): 421 to 693 s each on 16 vCPUs (AMD EPYC, Intel Xeon).", "r²SCAN response to a field in VASP, 4 runs (96 to 99 atoms): 1,819 to 2,531 s each on 16 vCPUs (AMD EPYC, Intel Xeon).", "r²SCAN+rVV10 force constants in VASP, 4 runs (96 to 99 atoms): 628 to 969 s each on 16 vCPUs (AMD EPYC, Intel Xeon).", "r²SCAN+rVV10 elastic constants in VASP, 6 runs (96 to 99 atoms): 1,113 to 3,016 s each on 16 vCPUs (AMD EPYC, Intel Xeon).", "HSE06 levels in VASP, 4 runs (96 to 99 atoms): 413 to 534 s each on 16 vCPUs (AMD EPYC).", "r²SCAN optical spectrum in VASP, 4 runs (96 to 99 atoms): 967 to 1,098 s each on 16 vCPUs (AMD EPYC)."]}